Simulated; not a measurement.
{"formula": "KMg4(PO4)3", "space_group": "Pnnm", "property": "refractive index and optical absorption", "method": {"name": "r²SCAN by independent particles, moved to HSE06's gap, without excitons, local fields, phonons or spin–orbit coupling", "program": "dft", "known_error": "In our tests on 54 crystals with direct gaps over 1.2 eV, it missed the refractive index measured below the gap by 3% on average, while Abbe numbers were about a quarter too high, and absorption near the edge was often only half the measured."}, "notes": ["The onsets share the error of HSE06's gap. In our tests on 19 crystals other than halides to which it gave over 6 eV, HSE06 missed the measured gap, mostly an edge of absorption, by 0.65 eV on average, and was usually too narrow.", "The remaining notes are on the crystal's structure and ground state.", "The gap in r²SCAN is typically 20 to 30% too narrow, by our tests."], "values": {"refractive_index_at_long_wavelengths": 1.56, "electronic_permittivity": 2.44, "refractive_index_at_589_nm": 1.57, "refractive_index_at_589_nm_by_polarisation": {"along a": 1.57, "along b": 1.57, "along c": 1.58}, "birefringence_at_long_wavelengths": 0.005, "birefringence_at_589_nm": 0.005, "abbe_number": 86, "onset_of_direct_absorption_at_1_per_μm_eV": 8.08, "onset_above_band_gap_eV": 1.08, "onset_of_direct_absorption_at_10_per_μm_eV": 8.72, "direct_absorption_at_589_nm_per_μm": 0, "efficiency_of_an_ideal_solar_cell_0.5_μm_thick_by_direct_absorption_percent": 0.0}, "structure": {"cell": {"a": 9.554, "b": 16.392, "c": 6.153}, "sites": [["K", "4g", 0.1979, 0.0358, 0], ["Mg", "4g", 0.0374, 0.5913, 0], ["Mg", "4g", 0.4814, 0.6423, 0], ["Mg", "8h", 0.25, 0.798, 0.2463], ["P", "4g", 0.0436, 0.2222, 0], ["P", "4g", 0.2919, 0.4635, 0], ["P", "4g", 0.4538, 0.166, 0], ["O", "4g", 0.1068, 0.3107, 0], ["O", "4g", 0.1172, 0.7728, 0], ["O", "4g", 0.1329, 0.4791, 0], ["O", "4g", 0.3631, 0.5458, 0], ["O", "4g", 0.3832, 0.2541, 0], ["O", "4g", 0.385, 0.821, 0], ["O", "8h", 0.0924, 0.6214, 0.2968], ["O", "8h", 0.101, 0.1834, 0.2076], ["O", "8h", 0.1629, 0.9104, 0.3028]], "relaxed_in": "r²SCAN", "starting_structure": "a calculated one from the Materials Project"}, "ground_state": {"method": "r²SCAN", "program": "dft", "energy_above_hull_meV_per_atom": 0, "magnetic_order": "none"}, "notes_on_the_results": {"notes": ["Every transition is moved up by 1.11 eV, which makes the least direct gap 7.00 eV, as in HSE06. That is also its band gap.", "The transition across r²SCAN's least direct gap, at Γ, is forbidden or nearly so: its Kane energy 2|p|²/m is under 0.01 eV. The first transition at that point whose mean Kane energy is 1 eV or more lies 1.13 eV higher.", "Direct absorption that is under 1 per μm, but can still matter in a thick piece, begins at the least direct gap of 7.00 eV.", "Some polarisation reaches 1 per μm at 8.05 eV, and at 8.15 eV all of them do, a spread of 0.10 eV. By axis, it is first reached at 8.15 eV along a, 8.09 eV along b and 8.05 eV along c.", "Up to 14 eV, the mean ε₂, smoothed by 0.1 eV, has a peak of 3.0 at 11.9 eV."]}, "run_times": {"this_property": ["HSE06 single point with band energies (80 atoms, 6 k-points, bands at 6 k-points): 52 s on 32 vCPUs (AMD EPYC).", "r²SCAN single point with independent-particle optics (80 atoms, 24 k-points, 12-point k-mesh for the optics, 502 bands, k·p interpolation between the k-points): 96 s on 16 vCPUs (AMD EPYC).", "r²SCAN single point with independent-particle optics (80 atoms, 24 k-points, 1 k-point for the optics, 152 empty bands): 45 s on 16 vCPUs (AMD EPYC).", "Together these used 65 vCPU-minutes."]}}